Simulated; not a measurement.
{"formula": "LaCrAsO", "space_group": "P4/nmm", "property": "band gap", "method": {"name": "HSE06, without phonons or spin–orbit coupling", "program": "dft", "known_error": "In our tests HSE06 left no gap in two magnets that are measured to have one of about 1 eV or more."}, "notes": ["The calculation keeps the crystal's symmetry, so it could miss a gap that needs orbitals or charges to order, or atoms to pair.", "The remaining notes are on the crystal's structure and ground state.", "r²SCAN can give a metal moments that are too large, or that the real one lacks, and can choose the wrong order."], "values": {"band_gap_eV": 0.0}, "structure": {"origin_choice": 2, "cell": {"a": 4.075, "c": 9.104}, "sites": [["La", "2c", 0.25, 0.25, 0.3657], ["Cr", "2a", 0.75, 0.25, 0], ["As", "2c", 0.25, 0.25, 0.8348], ["O", "2b", 0.75, 0.25, 0.5]], "relaxed_in": "r²SCAN", "starting_structure": "a calculated one from the Materials Project"}, "ground_state": {"method": "r²SCAN", "program": "dft", "energy_above_hull_meV_per_atom": 0, "band_gap_eV": 0.0, "magnetic_order": "antiferromagnetic"}, "notes_on_the_results": {"notes": ["The remaining notes are on the crystal's structure and ground state.", "The crystal's relaxation began in space group P2_1/m with 8 atoms in the primitive cell, and ended within 0.03 Å of the higher symmetry of space group P4/nmm."]}, "run_times": {"this_property": ["HSE06 single point with band energies (8 atoms, 120 k-points, bands at 6 k-points, spin-polarised): 2.2 min on 16 vCPUs (Intel Xeon).", "PBEsol+U single point, 2 runs (8 atoms, 18 k-points, spin-polarised): 9 to 11 s each on 4 vCPUs (Intel Xeon).", "PBEsol+U search for the lowest filling of the orbitals (8 atoms, 18 k-points, spin-polarised, light settings): 19 s on 4 vCPUs (Intel Xeon).", "HSE06 single point (8 atoms, 120 k-points, spin-polarised): 99 s on 16 vCPUs (Intel Xeon).", "Together these used 65 vCPU-minutes."]}}